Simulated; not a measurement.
{"formula": "Si2SeS3", "space_group": "Cm", "property": "point defect", "of": {"defect": "Al on Si's site"}, "method": {"name": "r²SCAN+rVV10 supercell at one k-point, searched from several starting structures in PBEsol, corrected for its size, and set against HSE06's band edges", "program": "VASP 6.6.1, with our DFT code for the band edges and the permittivity, and pydefect 0.10.1 for the correction", "known_error": "Twenty-four acceptors' levels were 0.26 eV from measured ones on average, and mostly too deep, and localised holes were up to 0.8 eV too deep; formation energies were 0.5 eV off for Schottky and Frenkel pairs, nearly all in halides, and a like calculation of neutral oxygen vacancies was 0.8 eV off."}, "notes": ["Charges from +1 to −1 were calculated, in a supercell of 48 atoms whose images lie 11.2 Å apart. There, at one mean-value k-point, away from Γ, VASP relaxed eight defect structures with PBEsol, and then, with r²SCAN+rVV10, the best at each charge that the defect held. A relaxation stops, often at its first step in the second functional, once it is predicted to gain under 4 meV more in the first or 8 meV in the second, and that gain is counted. One that runs out of steps may have up to 50 meV left. The size correction (after Kumagai and Oba) uses a static permittivity of 3.7 to 8.0 by axis.", "The remaining notes are on the crystal's structure and ground state.", "The gap in r²SCAN+rVV10 is typically 20 to 30% too narrow, by our tests."], "caution": "Some of these results are doubtful; see the notes after them.", "values": {"host_band_gap_eV": 3.49, "stable_charges": [0, -1], "further_charges_may_be_stable": true, "transition_levels": [{"charges": "0/-1", "above_valence_band_eV": 1.24, "below_conduction_band_eV": 2.25, "kind": "hole localised at the defect"}], "formation_energy_with_fermi_level_at_valence_band_top_eV": {"0": 0.86, "-1": 2.1}, "formation_energy_with_fermi_level_in_mid_gap_eV": 0.35, "growth_for_these_energies": {"favours_the_defect": "most", "chemical_potentials_from_elements_at_0_K_eV": {"Al": -2.59, "Si": -1.51}, "in_equilibrium_with": ["the phases into which the crystal would decompose, in its place", "elemental Se", "solid SiS₂ from the Materials Project", "solid SiSe₂ (structure by analogy)", "solid Al₂S₃ from the Materials Project"]}, "unpaired_electrons": {"0": 1, "-1": 0}, "capture_of_a_carrier": {"charge_before": 0, "captures": "electron", "zero_phonon_line_eV": 2.25, "relaxation_energy_eV": 0.34, "mean_phonon_energy_meV": 50, "huang_rhys_factor": 6.8, "classical_barrier_to_nonradiative_capture_eV": 2.71, "emission_peak_if_radiative_eV": 1.91, "emission_width_at_300_K_eV": 0.35}}, "structure": {"cell": {"a": 11.173, "b": 5.597, "c": 5.618, "beta": 119.97}, "sites": [["Si", "4b", 0, 0.2472, 0], ["Se", "2a", 0.3722, 0, 0.6461], ["S", "2a", 0.1181, 0, 0.9115], ["S", "2a", 0.6164, 0, 0.3186], ["S", "2a", 0.8865, 0, 0.1012]], "relaxed_in": "r²SCAN+rVV10", "starting_structure": "a calculated one from the Open Quantum Materials Database"}, "ground_state": {"method": "r²SCAN+rVV10", "program": "our DFT code", "energy_above_hull_meV_per_atom": 13, "magnetic_order": "none"}, "notes_on_the_results": {"notes": ["Aligned by the mean electrostatic potential, HSE06's valence-band top lies 0.41 eV below r²SCAN+rVV10's, and its conduction-band bottom 0.29 eV above r²SCAN+rVV10's, whose gap is 2.79 eV with the supercell's settings. Unless it is said below, a deep level stays put while those edges move, so its depth changes by that edge's shift.", "At the level (0/−1) the hole is localised on a single Se (one with 1 Al and 1 Si neighbours). Its energy is taken from the orbital that it empties, in the distorted cell with that orbital filled, since r²SCAN would spread it out, and moves with the valence-band top from r²SCAN to HSE06. It isn't known whether the defect can turn positive, since no starting structure put a second hole into the first one's distortion.", "At a charge of −1, it has 3 S at 2.25 Å and 1 Se at 2.38 Å, where Si had 3 S at 2.14 Å and 1 Se at 2.27 Å. At a charge of 0 the defect has the localised hole. 68% of its orbital is on one Se, with 6% on one S nearby. The Se's bond to Si, of 2.25 Å, lengthens by 0.08 Å, and its bond to Al, of 2.38 Å, lengthens by 0.08 Å.", "These energies put the crystal 13 meV per atom above its competing phases of other formulas, which is within the functional's error, so it is taken as level with them, which narrows the chemical potentials' range or fixes them.", "At a charge of 0 the defect can capture an electron from the conduction-band bottom, which frees 2.25 eV. The atoms then move, by 2.3 amu^½ Å in mass-weighted distance, and give 0.34 eV to phonons, so the emission peaks at 1.91 eV. Of that relaxation, 0.09 eV is the correction for the cell's size, mostly for the ions' polarisation beyond it. The motion and its forces are only those within the cell. By the forces that set off that motion, the phonons' mean energy is 50 meV, and so the Huang–Rhys factor is 6.8. That makes the band 0.30 eV wide at half its height in the cold, and 0.35 eV at 300 K. The two states' parabolas cross 2.7 eV up, which is the classical barrier to capture without light. Any error in HSE06's gap passes into these energies. Stiff modes rule the phonons' mean energy, so the Huang–Rhys factor is a lower bound. In our tests in GaN, this method's emission peaks were 0.15 to 0.9 eV too low.", "With the Fermi level less than 1.39 eV below the conduction-band bottom its energy is below zero, so it would form until it had pushed the Fermi level back.", "Only the nearest neighbours are listed, so longer bonds may be left out. HSE06 often makes so wide a gap too narrow, by a few tenths of an eV or, in the widest, by over 2 eV, so levels may lie further from one edge or both than is given, and one just inside the true gap may be missed. The edges' error also passes into the formation energies of charged states, and of those with a shallow or localised carrier."]}, "run_times": {"this_property": ["Our DFT code, r²SCAN single point, 2 runs (6 atoms): 8 s (4×4×4 k-mesh) and 14 s (245 k-points) on 4 vCPUs (AMD EPYC).", "Our DFT code, r²SCAN single point with band energies, 4 runs (6 atoms): from 8 s (4×4×4 k-mesh, bands at 10 k-points) to 18 s (4×4×4 k-mesh, bands at 132 k-points) on 4 vCPUs (AMD EPYC), summing to 46 s.", "Our DFT code, HSE06 single point with band energies (6 atoms, 4×4×4 k-mesh, bands at 2 k-points): 34 s on 16 vCPUs (AMD EPYC).", "Our DFT code, r²SCAN DFPT Γ-point phonons, permittivity and Born charges with their ground state (6 atoms, 4×4×4 k-mesh, further k-points of its own for the field's response): 16 s on 16 vCPUs (AMD EPYC).", "pydefect, finite-size charge corrections, 14 runs: 2 to 4 s each on 4 vCPUs, summing to 40 s.", "Its runs, timed or not, include those on the perfect crystal, and any on an element, but not those behind its hull of competing phases."]}}